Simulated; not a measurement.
{"formula": "TiRu3O8", "space_group": "Immm", "property": "phonon-limited electrical resistivity", "method": {"name": "An attempt at harmonic phonons and their coupling to each spin's electrons by linear response in PBEsol, without spin–orbit coupling", "program": "dft", "known_error": "It leaves out magnons and disorder of the spins, and in our tests it gave 0.24 to 0.79 times the measured resistivities of seven magnets that are ordered at 300 K, and Fe's current a polarisation of 21%, against 77% measured in a film (arXiv:2412.20531)."}, "notes": ["It's in PBEsol since the DFT code's linear response in r²SCAN doesn't take magnets.", "The remaining notes are on the crystal's structure and ground state.", "Without a U, r²SCAN can turn an insulating oxide or halide with moments into a metal.", "r²SCAN can give a metal moments that are too large, or that the real one lacks, and can choose the wrong order."], "caution": "Some of these results are doubtful; see the notes after them.", "structure": {"cell": {"a": 5.901, "b": 6.562, "c": 6.548}, "sites": [["Ti", "2a", 0, 0, 0], ["Ru", "2b", 0, 0.5, 0.5], ["Ru", "4f", 0.2579, 0.5, 0], ["O", "4g", 0, 0.3082, 0], ["O", "4h", 0, 0.2101, 0.5], ["O", "8m", 0.2402, 0, 0.2002]], "relaxed_in": "r²SCAN", "starting_structure": "an ordered model of a disordered alloy, made by putting other elements into a structure from the Materials Project or the Crystallography Open Database and relaxing it with the learned potential PET-OMat"}, "values": {"resistivity_300K_microohm_cm": null}, "ground_state": {"method": "r²SCAN", "program": "dft", "energy_above_hull_meV_per_atom": 43, "magnetic_order": "antiferromagnetic", "kind_of_order_is_decided_in_this_method": false}, "notes_on_the_results": {"notes": ["No value is given. PBEsol loses or turns 93% of its moments, so the response would be of another state than the ground state's. Either state may be the real one.", "Its moments change by 100% with the smearing and k-points of the linear response, so they are too fragile for it.", "The run wasn't on the structure given, but on the one to which it relaxes again in PBEsol.", "The remaining notes are on the crystal's structure and ground state.", "The magnetic order is undecided, since the lowest states are too close to rank with confidence.", "The ground state leaves out spin–orbit coupling, which is strong on Ru, and can change or remove the moments, and with them the order and any gap."]}, "run_times": {"this_property": ["PBEsol single point (24 atoms, 36 k-points, spin-polarised): 8 s on 4 vCPUs (AMD EPYC).", "PBEsol single point (24 atoms, 360 k-points, spin-polarised): 13 s on 16 vCPUs (AMD EPYC).", "PBEsol relaxation (24 atoms, 160 k-points, spin-polarised, 18 steps): 48 s on 16 vCPUs (AMD EPYC).", "PBEsol DFPT electron–phonon coupling with its ground state and Boltzmann resistivity, stopped early after an imaginary phonon (24 atoms, 216 k-points, 8-point q-mesh, spin-polarised): 11 min on 60 vCPUs (AMD EPYC).", "Together these used 11 vCPU-hours."]}}